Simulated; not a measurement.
{"formula": "BaWO4", "space_group": "I4_1/a", "property": "Seebeck coefficient against doping and temperature", "of": {"carriers": "electrons"}, "method": {"name": "Boltzmann equation at a constant relaxation time, on r²SCAN's bands with spin–orbit coupling", "program": "The DFT code and BoltzTraP2 26.3.1", "known_error": "In our only tests with gaps over 1 eV in r²SCAN, on three oxides and TiCoSb, whose gaps reach 2.2 eV, it fell short of all 14 measured coefficients, typically by a third."}, "notes": ["BoltzTraP2 interpolated the bands from 193 k-points that symmetry leaves distinct, and misses further points near the edges by about 1 meV.", "Each mass is that of one parabolic band with as many electrons and the same conductivity or Seebeck coefficient.", "The values without an axis are for grains of all orientations side by side.", "While one sign of carrier conducts, the coefficient depends on how the relaxation time changes with energy, and not on its length. The second set of values has scattering in proportion to the density of states, which in doped crystals missed measurements by more, nearly always falling short, and sometimes had the wrong sign.", "Doping only moves the Fermi level in the static crystal's bands, which is crude at 10²¹ per cm³. Phonon drag and polarons are left out, and whether the crystal can be so doped or so heated isn't calculated.", "The remaining notes are on the crystal's structure and ground state.", "In a wide-gap oxide of Ti, V, Nb, Ta, Mo or W, the gap in r²SCAN is typically 0 to 15% below the measured edge of absorption, by our tests."], "caution": "Some of these results are doubtful; see the notes after them.", "values": {"net_doping_per_cm3": [1e+18, 1e+19, 1e+20, 1e+21], "seebeck_coefficient_microvolt_per_K": {"300 K": [-704, -506, -313, -147], "600 K": [-796, -598, -400, -207], "900 K": [-831, -632, -434, -236]}, "seebeck_coefficient_with_scattering_by_density_of_states_microvolt_per_K": {"300 K": [-606, -408, -217, -61], "600 K": [-725, -527, -330, -146], "900 K": [-783, -584, -386, -194]}, "seebeck_coefficient_by_axis_microvolt_per_K": {"a": {"300 K": [-707, -509, -315, -148], "600 K": [-796, -598, -400, -206], "900 K": [-828, -630, -432, -233]}, "c": {"300 K": [-680, -482, -291, -139], "600 K": [-796, -598, -400, -212], "900 K": [-852, -654, -456, -262]}}, "conductivity_over_relaxation_time_1e18_per_ohm_m_s": {"300 K": [0.01, 0.1, 0.98, 8.1], "600 K": [0.0062, 0.062, 0.62, 5.6], "900 K": [0.0044, 0.044, 0.44, 4.1]}, "conductivity_over_relaxation_time_by_axis_1e18_per_ohm_m_s": {"a": {"300 K": [0.014, 0.14, 1.3, 11], "600 K": [0.0085, 0.085, 0.84, 7.6], "900 K": [0.006, 0.06, 0.6, 5.6]}, "c": {"300 K": [0.003, 0.03, 0.29, 2.1], "600 K": [0.0017, 0.017, 0.17, 1.5], "900 K": [0.0013, 0.013, 0.12, 1.2]}}, "fermi_level_above_the_conduction_band_bottom_eV": {"300 K": [-0.14, -0.08, -0.02, 0.05], "600 K": [-0.36, -0.24, -0.12, 0.0], "900 K": [-0.6, -0.42, -0.25, -0.06]}, "conductivity_mass_in_electron_masses": {"300 K": [2.8, 2.8, 2.9, 3.5], "600 K": [4.5, 4.5, 4.6, 5.0], "900 K": [6.4, 6.4, 6.4, 6.9]}, "seebeck_mass_in_electron_masses": {"300 K": [5.1, 5.1, 5.2, 5.9], "600 K": [5.2, 5.2, 5.2, 5.1], "900 K": [4.5, 4.5, 4.5, 4.3]}, "highest_power_factor_over_relaxation_time_1e10_W_per_m_K2_s": {"300 K": 17, "600 K": 24, "900 K": 23}, "doping_at_that_power_factor_per_cm3": {"300 K": 1e+21, "600 K": 1e+21, "900 K": 1e+21}, "seebeck_coefficient_at_that_power_factor_microvolt_per_K": {"300 K": -150, "600 K": -207, "900 K": -236}, "gap_of_these_bands_eV": 5.2}, "structure": {"origin_choice": 2, "cell": {"a": 5.644, "c": 12.683}, "sites": [["Ba", "4a", 0, 0.25, 0.125], ["W", "4b", 0, 0.25, 0.625], ["O", "16f", 0.125, 0.0197, 0.7036]], "relaxed_in": "r²SCAN", "starting_structure": "a calculated one from the Materials Project"}, "ground_state": {"method": "r²SCAN", "program": "dft", "energy_above_hull_meV_per_atom": 0, "magnetic_order": "none"}, "notes_on_the_results": {"notes": ["The bands have a gap of 5.20 eV, against a gap of 5.25 eV without spin–orbit coupling.", "Within 0.3 eV of their bottom, the conduction bands have minima at the zone-boundary point k = (0, 0, 1) (one valley, shared by 2 bands), at a point near k = (0.37, 0.57, 0) (2 valleys, 0.08 eV higher), at a point near k = (0.38, 0.57, 0) (2 valleys, 0.08 eV higher) and at the zone-boundary point k = (0, 0, 1) (one valley, shared by 2 bands, 0.28 eV higher). Here k is in the reciprocal axes of the conventional cell. Valleys with a barrier of under 15 meV between them count as one.", "The highest power factor is sought among the dopings of 10¹⁷ to 10²¹ per cm³ that give the coefficient the carriers' own sign, and leave the Fermi level within 0.5 eV of the gap. At 600 and 900 K it is still rising at one of those limits.", "The remaining notes are on the crystal's structure and ground state.", "The crystal's relaxation began in space group C2/c with 12 atoms in the primitive cell, and ended within 0.03 Å of the higher symmetry of space group I4_1/a."]}, "run_times": {"this_property": ["r²SCAN+SOC single point with band energies, 2 runs (12 atoms, 45 k-points): 29 s (bands at 62 k-points) and 2.5 min (bands at 159 k-points) on 16 vCPUs (AMD EPYC).", "BoltzTraP2, band interpolation and Boltzmann transport (12 atoms, 15 bands, 193 irreducible k-points): 7 s on 4 vCPUs (AMD EPYC).", "BoltzTraP2, band interpolation and search for valleys (12 atoms, 15 bands, 193 irreducible k-points): 3 s on 4 vCPUs (AMD EPYC).", "Together these used 49 vCPU-minutes."]}}